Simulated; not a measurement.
{"formula": "C4H8CrO5", "space_group": "C2/c", "property": "Bader charges", "method": {"name": "r²SCAN+U+rVV10 (U = 1 eV on Cr), with Bader's analysis of the density", "program": "our DFT code", "known_error": "In our tests on over 100 crystals, our DFT code's and VASP's mean charges of an element differed by 0.01 e in the median, and by about 0.3 e at most, in perchlorates, where our DFT code's match a calculation with all the electrons."}, "notes": ["Sites are numbered by element in the order of the structure's list, and are given only where an element's atoms differ by 0.05 e or more.", "A Bader charge is not an oxidation state: in a salt it's usually smaller, and in an alloy it also counts how the atoms share the space.", "Our own script averages the atoms' charges, and gives any maximum of the density on a bond between two like atoms of a non-metal or metalloid to those atoms.", "The remaining notes are on the crystal's structure and ground state.", "In our tests on oxides, the gap in r²SCAN with a U missed measured ones by 0.5 eV on average, and was about as often too wide as too narrow.", "r²SCAN+U+rVV10 can choose the wrong magnetic order, or give one to a crystal that really has none."], "structure": {"cell": {"a": 12.997, "b": 8.464, "c": 13.682, "beta": 116.8}, "sites": [["Cr", "8f", 0.0477, 0.0814, 0.4564], ["H", "8f", 0.061, 0.4916, 0.4177], ["H", "8f", 0.0953, 0.3936, 0.8259], ["H", "8f", 0.1195, 0.157, 0.3005], ["H", "8f", 0.1416, 0.3926, 0.2068], ["H", "8f", 0.1799, 0.4281, 0.6625], ["H", "8f", 0.1914, 0.2856, 0.3854], ["H", "8f", 0.1988, 0.4203, 0.9622], ["H", "8f", 0.2413, 0.3935, 0.1504], ["C", "8f", 0.0681, 0.2579, 0.9435], ["C", "8f", 0.1065, 0.4054, 0.9095], ["C", "8f", 0.1878, 0.0214, 0.688], ["C", "8f", 0.2113, 0.4577, 0.2021], ["O", "8f", 0.0096, 0.2717, 0.9962], ["O", "8f", 0.098, 0.1263, 0.9195], ["O", "8f", 0.1042, 0.0627, 0.1819], ["O", "8f", 0.1276, 0.212, 0.3667], ["O", "8f", 0.1876, 0.0899, 0.6054]], "relaxed_in": "r²SCAN+U+rVV10 (U = 1 eV on Cr)", "starting_structure": "a measured one from the Crystallography Open Database"}, "values": {"mean_charges_e": {"Cr": 1.47, "H": 0.21, "C": 0.81, "O": -1.27}, "charges_of_unlike_sites_e": {"H1": 0.08, "H2": 0.03, "H3": 0.64, "H4": 0.06, "H5": 0.07, "H6": 0.63, "H7": 0.08, "H8": 0.08, "C1": 1.66, "C2": -0.05, "C3": 1.66, "C4": -0.04}, "mean_basin_volumes_Å3": {"Cr": 10.0, "H": 5.3, "C": 7.9, "O": 16.1}}, "ground_state": {"method": "r²SCAN+U+rVV10", "program": "our DFT code", "energy_above_hull_meV_per_atom": 135, "magnetic_order": "antiferromagnetic"}, "run_times": {"this_property": ["Our DFT code, r²SCAN+U+rVV10 single point with Bader charges (72 atoms, 60 k-points, spin-polarised): 2.0 min on 16 vCPUs (AMD EPYC)."]}}